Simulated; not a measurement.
{"title": "On bare anatase TiO₂(101), SO₂Cl₂ hands one Cl to one Ti atom, while the rest of it bonds to an O atom", "sort": "barrier of a ligand's transfer to an oxide", "process": "A model of a step in thermal atomic layer etching. Materials and reagents are varied systematically, so this pair needn't be a known or workable etch.", "equation": "O* + SO₂Cl₂ → O–SO₂Cl* + Cl*", "notation": "A star marks what is bound to the surface. Each gas is the one written molecule, though some would condense or form dimers, as those of Al and Ga do strongly.", "surface": "bare anatase TiO₂(101). The reacting atom is one of the top Ti atoms, chosen for its low coordination. It starts with 5 O as neighbours. Only paths that hand the ligand to that atom were searched.", "series": [{"series": "On oxides, SO₂Cl₂ hands one Cl to a metal atom, while the rest of it bonds to an O atom", "what_changes": "the surface", "here": "bare anatase TiO₂(101)"}, {"series": "On bare anatase TiO₂(101), a reagent hands one Cl to one Ti atom, while the rest of it bonds to an O atom", "what_changes": "the reagent", "here": "SO₂Cl₂"}], "method": {"slab": "The slab was cut from the bulk crystal, with 4 corrugated layers, of which the lowest is held. Its back is bare and relaxed. For this record DFT relaxed all but the 48 held atoms of the slab's 192 (Ti₆₄O₁₂₈), in a periodic cell of 12.73 by 12.73 Å at 107° (1.55 nm²) that is 30 Å high.", "dft": "Plane-wave PAW DFT, with a cutoff of 540 eV (around which the plane waves fade out), the Γ point alone, Gaussian smearing of 0.02 eV and a dipole correction. Each gas is one molecule in a box, at the same cutoff. Structures were converged on r²SCAN+rVV10's own forces, to 0.03 eV/Å unless a doubt says otherwise, by our optimiser, in which a learned potential only chooses the next point. Each energy is then a single point with a search for lower electronic states, magnetic ones included. The values in HSE06-D3(BJ), rev-vdW-DF2, RPBE and ωB97M-V are such single points on r²SCAN+rVV10's structures, and not those methods' own minima or saddles. RPBE has no dispersion term, so can put a state that dispersion binds, as it does a large adsorbed molecule, far too high.", "search": "Paths were searched with the potential PET-MAD (PET-MAD-S 1.6, learned from r²SCAN without spin), with D3(BJ) added. From 16 choices of reacting atoms it relaxed 196 poses with the bonds half made, tried to climb from 33 of them to saddles, and drove the bonds from 20 other starts, and found 44 paths, repeats included. The choices were of these sorts: S goes to a bridging O of the same Ti atom; S goes to a bridging O that isn't bonded to that Ti atom. 4 of the lowest paths were then tried in DFT. The record gives one that runs downhill from the gas if there is one, and otherwise the lowest, preferring those without side reactions. Each saddle has a negative curvature in DFT, and was followed down on both sides. A lower path, or another reaction altogether, may exist. Any barrier between the gas and the path's start wasn't searched for in DFT.", "zero_point_terms": "They are harmonic, from the vibrations of 14 atoms at and around the reacting bonds, with all the others held.", "warnings": "The optimiser's points go through the program's interface for dynamics, which can warn of a trajectory's energy whenever the search jumps to an unrelated structure. A real change of electronic state at a given structure shows against its single point, and is then listed as a doubt."}, "known_errors": ["This sort of step hasn't been checked against measurements on surfaces.", "A search with twice the effort and another seed led DFT to a highest saddle or a product over 0.1 eV lower in 8 of 28 repeated cases (by up to 1.19 eV), and to another sort of outcome in 3. On bare oxides alone, it found a lower one in 4 of 7. A finer k-mesh changed 14 cases' energies by 0.003 eV on average (0.4% of their mean size), and by at most 0.01.", "Molecules and crystals passed our check of the changes between like cases, against measured or tabulated enthalpies, which include the vibrations that these energies lack. r²SCAN+rVV10's mean errors, with their shares of the enthalpies' mean size, were 0.17 eV (5%) for 19 sublimations of halides, 0.10 eV (9%) for 13 gaseous dimers and adducts, 0.31 eV (33%) for 9 gas reactions that each exchange two to four F for Cl (half of it from InF₃ alone) and 0.33 eV (35%) for 4 reactions that form gaseous acetylacetonates. In the first two groups its values mostly lie above the enthalpies. On r²SCAN+rVV10's structures the four shares were 4, 8, 50 and 52% in HSE06-D3(BJ); 11, 10, 39 and 46% in rev-vdW-DF2; 43, 42, 41 and 53% in RPBE; 4, 5, 35 and 24% in ωB97M-V.", "Energies are electronic ones, extrapolated to no smearing, with no zero-point, thermal or entropy terms and no spin–orbit coupling. They hold for this slab and coverage, and the slab's size wasn't varied for this case.", "Products in which the halogen has also taken the site of one of the surface's O weren't sought, so the series leave out the few that turned up. "], "reacting_bonds": {"site_and_mechanism": "S goes to a bridging O that isn't bonded to that Ti atom", "bonds_to_form": ["Cl197–Ti181", "S193–O188"], "bonds_to_break": ["S193–Cl197"]}, "outcome": "One saddle was found on the path.", "values": [{"quantity": "barrier", "definition": "The energy of the saddle less that of the path's start.", "eV": {"r²SCAN+rVV10": 1.12, "HSE06-D3(BJ)": 1.17, "rev-vdW-DF2": 1.1, "RPBE": 1.48, "ωB97M-V": 1.35}, "agreement": "The slab's 4 methods with dispersion span 0.25 eV, or 22% of r²SCAN+rVV10's value.", "zero_point_term_to_add_eV": {"r²SCAN+rVV10": -0.02}}, {"quantity": "saddle's energy from the gas", "definition": "The energy of the saddle less that of the reactants apart. It's negative where the saddle lies below the gas's level.", "eV": {"r²SCAN+rVV10": 0.45, "HSE06-D3(BJ)": 0.38, "rev-vdW-DF2": 0.58, "RPBE": 1.66, "ωB97M-V": 0.6}, "agreement": "The slab's 4 methods with dispersion agree on the sign, and span 0.22 eV, or 49% of r²SCAN+rVV10's value. RPBE, without dispersion, has the same sign as r²SCAN+rVV10.", "zero_point_term_to_add_eV": {"r²SCAN+rVV10": 0.0}}, {"quantity": "reverse barrier", "definition": "The energy of the saddle less that of the path's end.", "eV": {"r²SCAN+rVV10": 2.09, "HSE06-D3(BJ)": 2.22, "rev-vdW-DF2": 1.82, "RPBE": 1.89, "ωB97M-V": 2.35}, "agreement": "The slab's 4 methods with dispersion span 0.53 eV, or 25% of r²SCAN+rVV10's value.", "zero_point_term_to_add_eV": {"r²SCAN+rVV10": -0.03}}, {"quantity": "largest rise", "definition": "Each method's own largest rise from one state to a later one, between the reactants and the products, among the states that it calculated. In r²SCAN+rVV10 it's from the path's start to the saddle.", "eV": {"r²SCAN+rVV10": 1.12, "HSE06-D3(BJ)": 1.17, "rev-vdW-DF2": 1.1, "RPBE": 1.66, "ωB97M-V": 1.35}, "agreement": "The slab's 4 methods with dispersion span 0.25 eV, or 22% of r²SCAN+rVV10's value.", "zero_point_term_to_add_eV": {"r²SCAN+rVV10": -0.02}}, {"quantity": "adsorption energy", "definition": "The energy of the path's start less that of the reactants apart. It's negative where the gas binds, before it reacts. Only places near the reacting sites were searched.", "eV": {"r²SCAN+rVV10": -0.67, "HSE06-D3(BJ)": -0.79, "rev-vdW-DF2": -0.52, "RPBE": 0.18, "ωB97M-V": -0.74}, "agreement": "The slab's 4 methods with dispersion agree on the sign, and span 0.27 eV, or 40% of r²SCAN+rVV10's value. RPBE, without dispersion, has the opposite sign to r²SCAN+rVV10.", "zero_point_term_to_add_eV": {"r²SCAN+rVV10": 0.02}}, {"quantity": "reaction energy", "definition": "The energy of the path's end less that of the reactants apart. It's negative where the step releases energy. The product is the minimum in which this path ends, and may not be the lowest.", "eV": {"r²SCAN+rVV10": -1.64, "HSE06-D3(BJ)": -1.84, "rev-vdW-DF2": -1.24, "RPBE": -0.22, "ωB97M-V": -1.75}, "agreement": "The slab's 4 methods with dispersion agree on the sign, and span 0.60 eV, or 37% of r²SCAN+rVV10's value. RPBE, without dispersion, has the same sign as r²SCAN+rVV10.", "zero_point_term_to_add_eV": {"r²SCAN+rVV10": 0.04}}, {"quantity": "reaction energy to the lowest product found", "definition": "The same equation's energy, to the lowest product of a separate search over sites and conformers, which a learned potential proposed and DFT relaxed. No path to that product was calculated. This case's series take this value. Its route or site: S goes to a bridging O of the same Ti atom. In it Ti181 is bonded to O164, O149, O173, O175 and Cl196; O189 is bonded to S193 and Ti157; S193 is bonded to O195, O194, O189 and Cl197; Cl196 is bonded to Ti181.", "eV": {"r²SCAN+rVV10": -2.02, "HSE06-D3(BJ)": -2.2, "rev-vdW-DF2": -1.54, "RPBE": -0.39, "ωB97M-V": -2.18}, "agreement": "The slab's 4 methods with dispersion agree on the sign, and span 0.66 eV, or 33% of r²SCAN+rVV10's value. RPBE, without dispersion, has the same sign as r²SCAN+rVV10."}], "rate_constants": {"about": "log₁₀ of rates in s⁻¹ over one saddle at one site, by harmonic transition-state theory. Each takes its method's energies, and r²SCAN+rVV10's quantum vibrations of the atoms that the zero-point terms cover, with those under 50 cm⁻¹ raised to that. The spread is that of the methods with dispersion. It isn't the whole error, since tunnelling, other paths, anharmonic motion and the other atoms' entropy are left out. None is given where a barrier is too low for the theory, or from a molecule that the method binds by under 3kT. They haven't been checked against measurements, and aren't rates of growth or etching.", "tables": [{"of": "From the gas over the saddle. It's for a free site and an ideal gas at 1 Torr, and holds while adsorbed molecules mostly desorb again. None is given where they would mostly fill the site.", "rates": [{"celsius": 150, "log10_per_second": {"r²SCAN+rVV10": -5.8, "HSE06-D3(BJ)": -5.0, "rev-vdW-DF2": -7.5, "RPBE": -20.3, "ωB97M-V": -7.7}, "spread_in_decades": 2.7}, {"celsius": 250, "log10_per_second": {"r²SCAN+rVV10": -4.7, "HSE06-D3(BJ)": -4.0, "rev-vdW-DF2": -6.0, "RPBE": -16.4, "ωB97M-V": -6.2}, "spread_in_decades": 2.2}, {"celsius": 350, "log10_per_second": {"r²SCAN+rVV10": -3.9, "HSE06-D3(BJ)": -3.3, "rev-vdW-DF2": -5.0, "RPBE": -13.7, "ωB97M-V": -5.1}, "spread_in_decades": 1.8}]}, {"of": "From the path's start over the saddle. The molecule can desorb instead, so this doesn't rank gases by how readily they react.", "rates": [{"celsius": 150, "log10_per_second": {"r²SCAN+rVV10": -1.5, "HSE06-D3(BJ)": -2.0, "rev-vdW-DF2": -1.3, "RPBE": null, "ωB97M-V": -4.2}, "spread_in_decades": 2.9}, {"celsius": 250, "log10_per_second": {"r²SCAN+rVV10": 1.0, "HSE06-D3(BJ)": 0.6, "rev-vdW-DF2": 1.2, "RPBE": null, "ωB97M-V": -1.1}, "spread_in_decades": 2.3}, {"celsius": 350, "log10_per_second": {"r²SCAN+rVV10": 2.7, "HSE06-D3(BJ)": 2.4, "rev-vdW-DF2": 2.9, "RPBE": null, "ωB97M-V": 0.9}, "spread_in_decades": 2.0}]}, {"of": "Backwards from the path's end over the saddle.", "rates": [{"celsius": 150, "log10_per_second": {"r²SCAN+rVV10": -12.4, "HSE06-D3(BJ)": -13.9, "rev-vdW-DF2": -9.2, "RPBE": -10.0, "ωB97M-V": -15.5}, "spread_in_decades": 6.3}, {"celsius": 250, "log10_per_second": {"r²SCAN+rVV10": -7.7, "HSE06-D3(BJ)": -8.9, "rev-vdW-DF2": -5.1, "RPBE": -5.7, "ωB97M-V": -10.2}, "spread_in_decades": 5.1}, {"celsius": 350, "log10_per_second": {"r²SCAN+rVV10": -4.5, "HSE06-D3(BJ)": -5.5, "rev-vdW-DF2": -2.3, "RPBE": -2.8, "ωB97M-V": -6.6}, "spread_in_decades": 4.3}]}]}, "states": {"about": "All of these are r²SCAN+rVV10's, unless a key names another method. An atom's number is its place in the cell, and a bonded neighbour is any atom within about 1.3 times the sum of the covalent radii, which at a saddle can be a mere contact. Energies count from the surface before the step, with any arriving gas far away. An imaginary wavenumber is from DFT's curvature along a direction that the optimiser's model gave, so its size is a lower limit. Stiff vibrations are the harmonic ones above 1300 cm⁻¹, of the atoms around the reacting bonds alone. A slab's gap and edges are those of the whole thin slab at its k-points, surface states and underside included, so they aren't the material's own. Where a molecule has no bound empty level, its LUMO is a state of its box. The dipole is the whole cell's, and is positive where its positive end is on top. A bond is called parted once it's over a fifth longer than at first, so its atoms can still be bonded neighbours.", "in_order": [{"state": "the surface before the step", "is": "a minimum", "bonded_neighbours_Å": {"Ti181": "O149 1.77, O189 1.82, O173 1.97, O175 1.97, O164 2.03", "O188": "Ti180 1.82, Ti156 1.84"}, "bader_charges_e": {"Ti181": 2.29, "O188": -1.04}, "gap_eV": {"r²SCAN+rVV10": 2.84, "HSE06-D3(BJ)": 3.98}, "band_edges_from_the_vacuum_eV": {"r²SCAN+rVV10": {"highest_filled": -7.83, "lowest_empty": -4.99}, "HSE06-D3(BJ)": {"highest_filled": -8.55, "lowest_empty": -4.58}}, "dipole_e_Å": 0.01}, {"state": "the arriving gas", "is": "a molecule of SO₂Cl₂", "lengths_Å": {"S193–Cl197": 2.03}, "stiff_vibrations_per_cm": [1442], "bonded_neighbours_Å": {"S193": "O195 1.42, O194 1.42, Cl197 2.03, Cl196 2.03", "Cl197": "S193 2.03"}, "bader_charges_e": {"S193": 2.97, "Cl197": -0.21}, "homo_lumo_gap_eV": {"r²SCAN+rVV10": 4.77, "HSE06-D3(BJ)": 5.97}}, {"state": "the path's start", "is": "a minimum", "energy_eV": -0.67, "lengths_Å": {"Cl197–Ti181": 5.65, "S193–O188": 3.54, "S193–Cl197": 2.0}, "stiff_vibrations_per_cm": [1411], "bonded_neighbours_Å": {"Ti181": "O149 1.77, O189 1.82, O175 1.96, O173 1.97, O164 2.03", "O188": "Ti180 1.83, Ti156 1.83", "S193": "O195 1.42, O194 1.43, Cl197 2.00, Cl196 2.00", "Cl197": "S193 2.00"}, "bader_charges_e": {"Ti181": 2.29, "O188": -1.05, "S193": 2.95, "Cl197": -0.16, "sum over the atoms from the gas": 0.02}, "gap_eV": {"r²SCAN+rVV10": 2.84, "HSE06-D3(BJ)": 3.97}, "dipole_e_Å": 0.28, "other_bonds_since_the_reactants": "Ti180–O194 formed"}, {"state": "the saddle", "is": "a saddle", "energy_eV": 0.45, "lengths_Å": {"Cl197–Ti181": 3.16, "S193–O188": 1.66, "S193–Cl197": 2.3}, "angles_deg": {"S193–Cl197–Ti181": 119, "Cl197–S193–O188": 83}, "imaginary_wavenumber_per_cm": 82, "bonded_neighbours_Å": {"Ti181": "O149 1.81, O189 1.82, O173 1.96, O175 1.97, O164 2.03", "O188": "S193 1.66, Ti156 1.95, Ti180 2.03", "S193": "O195 1.43, O194 1.53, O188 1.66, Cl196 2.15, Cl197 2.30, Ti180 2.87", "Cl197": "S193 2.30"}, "bader_charges_e": {"Ti181": 2.31, "O188": -1.22, "S193": 3.0, "Cl197": -0.34, "sum over the atoms from the gas": -0.1}, "gap_eV": {"r²SCAN+rVV10": 2.01, "HSE06-D3(BJ)": 3.09}, "dipole_e_Å": -0.62, "other_bonds_since_the_reactants": "Ti180–S193 and Ti180–O194 formed"}, {"state": "the path's end", "is": "a minimum", "energy_eV": -1.64, "lengths_Å": {"Cl197–Ti181": 2.24, "S193–O188": 1.5, "S193–Cl197": 3.72}, "stiff_vibrations_per_cm": [1387], "bonded_neighbours_Å": {"Ti181": "O189 1.81, O173 1.97, O175 2.00, O149 2.10, O164 2.12, Cl197 2.24", "O188": "S193 1.50, Ti180 2.24, Ti156 2.24", "S193": "O195 1.41, O194 1.48, O188 1.50, Cl196 2.00, Ti180 2.77", "Cl197": "Ti181 2.24"}, "bader_charges_e": {"Ti181": 2.3, "O188": -1.4, "S193": 3.52, "Cl197": -0.56, "sum over the atoms from the gas": 0.13}, "gap_eV": {"r²SCAN+rVV10": 2.47, "HSE06-D3(BJ)": 3.46}, "dipole_e_Å": -0.35, "other_bonds_since_the_reactants": "Ti180–S193 and Ti180–O194 formed, and Ti156–O188 and Ti180–O188 parted"}]}, "structures": {"about": "Positions in Å of the reacting groups and the atoms that hold them, with the vacuum along +z. The minima and saddles are r²SCAN+rVV10's. The slab is periodic in its plane, so two bonded atoms may be printed a cell apart.", "the path's start": "O149 4.02 8.76 16.42; Ti156 7.80 8.31 17.40; O164 6.37 7.02 17.40; O173 4.07 6.37 18.15; O175 6.31 9.41 18.14; Ti180 10.04 6.68 18.00; Ti181 4.79 8.19 17.92; O188 8.72 7.64 18.83; O189 3.51 9.14 18.80; S193 10.27 5.83 21.45; O194 10.78 6.18 20.16; O195 10.41 6.72 22.55; Cl196 11.10 4.07 21.93; Cl197 8.34 5.33 21.24", "the saddle": "O149 3.99 8.74 16.49; Ti156 7.66 8.42 17.19; O164 6.30 7.07 17.29; O173 4.05 6.37 18.18; O175 6.27 9.47 18.05; Ti180 10.06 6.64 18.05; Ti181 4.77 8.19 18.02; O188 8.51 7.72 18.80; O189 3.48 9.17 18.86; S193 8.80 7.62 20.44; O194 9.94 6.66 20.08; O195 9.08 8.98 20.77; Cl196 8.72 6.73 22.39; Cl197 6.51 7.38 20.53", "the path's end": "O149 3.99 8.78 16.51; Ti156 7.60 8.40 17.18; O164 6.31 7.06 17.39; O173 4.00 6.37 18.11; O175 6.26 9.48 18.05; Ti180 10.17 6.59 17.95; Ti181 4.78 8.17 18.36; O188 8.50 7.58 19.06; O189 3.40 9.22 18.87; S193 9.13 7.35 20.40; O194 10.40 6.68 20.04; O195 9.18 8.47 21.25; Cl196 8.07 5.91 21.30; Cl197 5.43 7.75 20.46"}, "run_times": ["search for a molecule's low forms with the learned potential OrbMol-v2 (5 atoms): 14 s on 8 vCPUs (AMD EPYC).", "search for the step's paths with the learned potential PET-MAD and D3(BJ) (197 atoms): 6,143 s on 16 vCPUs (AMD EPYC).", "r²SCAN+rVV10 relaxation, with the learned potential PET-MAD choosing the steps, 7 runs (192 to 197 atoms): 87 to 234 s each on 16 vCPUs (AMD EPYC, Intel Xeon).", "r²SCAN+rVV10 single point, with a search for lower electronic states, 10 runs (192 to 197 atoms): 180 to 536 s each on 16 vCPUs (AMD EPYC, Intel Xeon).", "r²SCAN+rVV10 relaxation of a molecule in the DFT code, with the learned potential PET-MAD choosing the steps (5 atoms): 28 s on 8 vCPUs (AMD EPYC).", "r²SCAN+rVV10 single point of a molecule in the DFT code, with a search for lower electronic states (5 atoms): 22 s on 8 vCPUs (AMD EPYC).", "r²SCAN+rVV10 search for saddles and their ends in the DFT code, with the learned potential PET-MAD choosing the steps (197 atoms): 2,178 s on 16 vCPUs (AMD EPYC).", "search for the lowest product with the learned potential PET-MAD and D3(BJ) (197 atoms): 719 s on 16 vCPUs (AMD EPYC).", "rev-vdW-DF2 single point, with a search for lower electronic states, 2 runs (192 to 197 atoms): 106 to 203 s each on 16 vCPUs (AMD EPYC, Intel Xeon).", "RPBE single point, with a search for lower electronic states, 2 runs (192 to 197 atoms): 89 to 185 s each on 16 vCPUs (Intel Xeon).", "HSE06-D3(BJ) single point, with a search for lower electronic states (197 atoms): 1,493 s on 16 vCPUs (Intel Xeon).", "ωB97M-V single point, with a search for lower electronic states (197 atoms): 3,252 s on 16 vCPUs (Intel Xeon).", "rev-vdW-DF2 single point of a molecule in the DFT code, with a search for lower electronic states (5 atoms): 23 s on 8 vCPUs (AMD EPYC).", "RPBE single point of a molecule in the DFT code, with a search for lower electronic states (5 atoms): 12 s on 8 vCPUs (AMD EPYC).", "HSE06-D3(BJ) single point of a molecule in the DFT code, with a search for lower electronic states (5 atoms): 20 s on 8 vCPUs (AMD EPYC).", "ωB97M-V single point of a molecule in the DFT code, with a search for lower electronic states (5 atoms): 39 s on 8 vCPUs (AMD EPYC).", "HSE06-D3(BJ) single point, with a search for lower electronic states (192 atoms): 31 s on one H200.", "ωB97M-V single point, with a search for lower electronic states (192 atoms): 48 s on one H200.", "rev-vdW-DF2 single points on 3 structures in the DFT code, with a search for lower electronic states (197 atoms): 545 s on 16 vCPUs (Intel Xeon).", "RPBE single points on 3 structures in the DFT code, with a search for lower electronic states (197 atoms): 1,024 s on 16 vCPUs (Intel Xeon).", "HSE06-D3(BJ) single points on 3 structures in the DFT code, with a search for lower electronic states (197 atoms): 2,948 s on 16 vCPUs (Intel Xeon).", "ωB97M-V single points on 3 structures in the DFT code, with a search for lower electronic states (197 atoms): 9,566 s on 16 vCPUs (AMD EPYC).", "r²SCAN+rVV10 force constants by finite differences in the DFT code, 4 runs (192 to 197 atoms): 651 to 3,845 s each on 16 vCPUs (AMD EPYC, Intel Xeon).", "r²SCAN+rVV10 force constants by finite differences in the DFT code (5 atoms): 74 s on 8 vCPUs (AMD EPYC)."]}